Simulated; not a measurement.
{"formula": "ZnP4O11", "space_group": "P-1", "property": "spin–orbit splittings at the band edges", "method": {"name": "r²SCAN with spin–orbit coupling", "program": "dft", "known_error": "In our tests on 11 semiconductors with no atom heavier than tellurium, r²SCAN's split-off energies were typically 5% under the measured ones (in Carrier and Wei, arXiv:cond-mat/0403409), while its gaps are usually too narrow, and its spin splittings have had only one test against measurement (Sakano et al., arXiv:1205.3005)."}, "notes": ["The bands, and so the gap, were made self-consistent with spin–orbit coupling, with no atom moved.", "The crystal has an inversion, which with time reversal keeps every level twofold, so no band's spins are split.", "Coordinates of k are in the reciprocal axes of the conventional cell.", "The remaining notes are on the crystal's structure and ground state.", "The gap in r²SCAN is typically 20 to 30% too narrow, by our tests."], "structure": {"cell": {"a": 9.141, "b": 9.206, "c": 10.617, "alpha": 109.11, "beta": 108.18, "gamma": 90.89}, "sites": [["Zn", "2i", 0.2275, 0.2717, 0.0026], ["Zn", "2i", 0.2551, 0.7827, 0.5209], ["P", "2i", 0.091, 0.4504, 0.2538], ["P", "2i", 0.0957, 0.2282, 0.4102], ["P", "2i", 0.0945, 0.9025, 0.2581], ["P", "2i", 0.2387, 0.5752, 0.8864], ["P", "2i", 0.2626, 0.915, 0.0561], ["P", "2i", 0.4136, 0.1104, 0.7871], ["P", "2i", 0.4332, 0.2482, 0.5728], ["P", "2i", 0.4436, 0.5887, 0.7251], ["O", "2i", 0.032, 0.7577, 0.5341], ["O", "2i", 0.0579, 0.1942, 0.8096], ["O", "2i", 0.0779, 0.0841, 0.2746], ["O", "2i", 0.0801, 0.3387, 0.1131], ["O", "2i", 0.0873, 0.5252, 0.7523], ["O", "2i", 0.1397, 0.3671, 0.371], ["O", "2i", 0.1842, 0.8582, 0.1446], ["O", "2i", 0.1901, 0.6011, 0.322], ["O", "2i", 0.1937, 0.033, 1.0011], ["O", "2i", 0.2028, 0.9101, 0.3968], ["O", "2i", 0.2424, 0.5133, 0.9975], ["O", "2i", 0.25, 0.2272, 0.531], ["O", "2i", 0.2614, 0.7594, 0.9334], ["O", "2i", 0.2904, 0.9825, 0.6898], ["O", "2i", 0.3176, 0.643, 0.6324], ["O", "2i", 0.3703, 0.5262, 0.8222], ["O", "2i", 0.3899, 0.2361, 0.9053], ["O", "2i", 0.4059, 0.3147, 0.1881], ["O", "2i", 0.437, 0.9678, 0.1491], ["O", "2i", 0.4816, 0.4268, 0.6314], ["O", "2i", 0.4866, 0.1936, 0.7021], ["O", "2i", 0.4963, 0.1735, 0.4602]], "relaxed_in": "r²SCAN", "starting_structure": "a calculated one from the Materials Project"}, "values": {"r²SCAN_gap_without_the_coupling_eV": 5.53, "r²SCAN_gap_with_the_coupling_eV": 5.52, "valence_top_at": "near k = (0.27, 0.25, −0.25)", "conduction_bottom_at": "Γ", "valence_spin_splitting_meV": 0, "valence_spin_splitting_coefficient_α_eV_Å": 0, "conduction_spin_splitting_meV": 0, "conduction_spin_splitting_coefficient_α_eV_Å": 0}, "ground_state": {"method": "r²SCAN", "program": "dft", "energy_above_hull_meV_per_atom": 0, "magnetic_order": "none"}, "notes_on_the_results": {"notes": ["Without the coupling, the valence edge at the zone-boundary point k = (0.5, 0.5, −0.5) has three levels within 205 meV. With it, the second pair of levels there lies 170 meV lower than the first, and the third 205 meV lower. The closest fit to one threefold level has a split-off energy of 11 meV. That doesn't count as a value, since unrelated levels can fit so small an energy by chance.", "Without the coupling, the conduction edge isn't a threefold level that lies clear of the other bands, so it gets no split-off energy."]}, "run_times": {"this_property": ["r²SCAN+SOC single point with band energies (64 atoms, 18 k-points, with a search for the band edges over many further k-points): 74 s on 16 vCPUs (AMD EPYC)."]}}